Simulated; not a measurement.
{"formula": "Cu5AlGe", "space_group": "P4/mmm", "property": "plasma frequency and Fermi velocity", "method": {"name": "r²SCAN", "program": "The DFT code and BoltzTraP2 26.3.1", "known_error": "In our tests on 28 metals, its plasma frequencies missed the measured ones by 13% in the median and were mostly too high, most of all in the magnets Fe and FeSn, at 1.7 and 2.6 times the measured."}, "notes": ["BoltzTraP2 interpolated the bands from 1352 irreducible k-points. The sums over the Fermi surface are at 300 K, without spin–orbit coupling. The plasma frequency is Drude's, unscreened. All electrons are taken to have one mean free path λ, which isn't calculated. Correlations that make electrons heavier are left out."], "structure": {"cell": {"a": 3.854, "c": 6.245}, "sites": [["Cu", "1a", 0, 0, 0], ["Cu", "4i", 0, 0.5, 0.2667], ["Al", "1c", 0.5, 0.5, 0], ["Ge", "1b", 0, 0, 0.5]], "relaxed_in": "r²SCAN", "starting_structure": "a calculated one from the Alexandria database"}, "values": {"plasma_frequency_eV": 7.88, "rms_fermi_velocity_1e5_m_per_s": 10.3, "resistivity_times_mean_free_path_1e-16_ohm_m2": 8.36, "lowest_plasma_frequency_eV": 7.39, "highest_plasma_frequency_eV": 8.12, "resistivity_times_mean_free_path_along_best_axis_1e-16_ohm_m2": 7.89, "resistivity_times_mean_free_path_along_worst_axis_1e-16_ohm_m2": 9.49}, "ground_state": {"method": "r²SCAN", "program": "dft", "energy_above_hull_meV_per_atom": 102, "magnetic_order": "none"}, "notes_on_the_results": {"notes": ["The plasma frequency is 8.12 eV in the ab plane and 7.39 along c, with a root mean square of 7.88. On their own k-mesh, these sums have 0.30 states per eV and atom at the Fermi level.", "The resistivity times λ is 7.89 × 10⁻¹⁶ Ω m² in the ab plane and 9.49 along c, with a harmonic mean of 8.36."]}, "run_times": {"this_property": ["r²SCAN single point with band energies, 2 runs (7 atoms, 490 k-points): 12 s (bands at 220 k-points) and 13 s (bands at 84 k-points) on 4 vCPUs (Intel Xeon).", "r²SCAN single point with band energies, 6 runs (7 atoms, 490 k-points): from 6 s (bands at 320 k-points) to 12 s (bands at 495 k-points) on 16 vCPUs, summing to 48 s.", "BoltzTraP2, band interpolation and Boltzmann transport, 4 runs (7 atoms, 5 bands): from 10 s (220 irreducible k-points) to 19 s (1,352 irreducible k-points) on 4 vCPUs (AMD EPYC), summing to 54 s.", "Together these used 18 vCPU-minutes."]}}